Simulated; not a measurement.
{"formula": "PbS", "space_group": "Cmcm", "property": "point defect", "of": {"defect": "S vacancy"}, "method": {"name": "HSE06 supercell at one k-point, with the atoms held where r²SCAN+rVV10 left them after a search in PBEsol, and corrected for its size", "program": "VASP 6.6.1, with our DFT code for the band gap and the permittivities, and pydefect 0.10.1 for the correction", "known_error": "Seven anion vacancies' levels were 0.5 eV from measured ones on average."}, "notes": ["The remaining notes are on the crystal's structure and ground state.", "Without spin–orbit coupling, the gap in r²SCAN+rVV10 of a compound of Pb, Bi or Po can be far wider than the real one, as it is in PbTe and Bi₂Te₃.", "With spin–orbit coupling a gap in r²SCAN+rVV10 is usually too narrow, so it needn't be nearer the real one than the gap without."], "caution": "Some of these results are doubtful; see the notes after them.", "structure": {"cell": {"a": 4.131, "b": 11.734, "c": 4.258}, "sites": [["Pb", "4c", 0, 0.1275, 0.25], ["S", "4c", 0, 0.3562, 0.25]], "relaxed_in": "r²SCAN+rVV10", "starting_structure": "a calculated one from the Materials Project"}, "values": {"host_band_gap_eV": 1.61, "stable_charges": [2, 0], "further_charges_may_be_stable": true, "transition_levels": [{"charges": "+2/0", "above_valence_band_eV": 1.06, "below_conduction_band_eV": 0.55}]}, "ground_state": {"method": "r²SCAN+rVV10", "program": "our DFT code", "energy_above_hull_meV_per_atom": 19, "magnetic_order": "none"}, "notes_on_the_results": {"notes": ["Charges from +2 to 0 were calculated, in a supercell of 48 atoms whose images lie 11.7 Å apart. There, at one mean-value k-point, away from Γ, VASP relaxed seven defect structures with PBEsol, and then, with r²SCAN+rVV10, the best at each charge that the defect held. A relaxation stops, often at its first step in the second functional, once it is predicted to gain under 4 meV more in the first or 8 meV in the second, and that gain is counted. One that runs out of steps may have up to 50 meV left. The size correction (after Kumagai and Oba) uses a static permittivity taken as 16 to over 200 by axis. In our DFT code's perturbation theory with r²SCAN a polar vibration is too near zero in frequency to fix the permittivity, and that vibration is taken as real and very soft.", "VASP then ran HSE06 on three of the defect's structures and on the perfect cell, with the atoms held. Those are the states that were stable in r²SCAN or might become so, and the hybrid hasn't tested any other charge. The valence-band top is the perfect cell's highest level, moved by r²SCAN's step from its k-point to the true top, and the gap of 1.6 eV is HSE06's by our DFT code. These values leave out spin–orbit coupling, which narrows the ground state's gap by 0.28 eV.", "As the Fermi level rises through the gap, the defect's charge goes from +2 to 0. (+2/0) lies 1.06 eV above the valence-band top and 0.55 eV below the conduction-band bottom. It takes more than one electron at once, but there the charge +1 lies 0.00 eV higher, so near that a negative U isn't shown. No negative state was found to be stable in the gap.", "Counting from the valence-band top, the study from r²SCAN+rVV10's energies, in the same gap, has (+2/+1) at 0.95 eV; (+1/0) at 1.00 eV.", "At a charge of +2, its 5 nearest Pb (at first 2.68 to 2.97 Å away) move by 0.1 to 0.5 Å outwards. At a charge of 0, its 5 nearest Pb (at first 2.68 to 2.97 Å away) move by up to 0.3 Å inwards.", "No run was made at a negative charge, since the search stops where PBEsol shows no level of the defect's own for more electrons, so such a state isn't ruled out.", "The remaining notes are on the crystal's structure and ground state.", "The crystal lies 19 meV per atom above another structure of this formula, a measured one (COD 9013402) in space group Fm-3m."]}, "run_times": {"this_property": ["Our DFT code, r²SCAN single point, 2 runs (4 atoms): 4 s (420 k-points) and 5 s (120 k-points) on 4 vCPUs (AMD EPYC).", "Our DFT code, r²SCAN single point with band energies, 5 runs (4 atoms): from 4 s (120 k-points, bands at 21 k-points) to 7 s (120 k-points, bands at 116 k-points) on 4 vCPUs (AMD EPYC), summing to 27 s.", "Our DFT code, HSE06 single point with band energies (4 atoms, 300 k-points, bands at 9 k-points): 1.7 min on 16 vCPUs (AMD EPYC).", "Our DFT code, r²SCAN DFPT Γ-point phonons, permittivity and Born charges with their ground state (4 atoms, 216 k-points, 1,056-point k-mesh for the density and further k-points of its own for the field's response): 35 s on 16 vCPUs (AMD EPYC).", "Our DFT code, r²SCAN DFPT Γ-point phonons with their ground state (4 atoms, 864 k-points): 26 s on 16 vCPUs (AMD EPYC).", "pydefect, finite-size charge corrections, 8 runs: 2 to 3 s each on 4 vCPUs (AMD EPYC), summing to 21 s.", "Its runs, timed or not, include those on the perfect crystal, and the semilocal search for the defect's structures."]}}